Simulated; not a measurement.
{"formula": "Na2ThPuTe4", "space_group": "P2/m", "property": "band gap", "method": {"name": "HSE06, without phonons or spin–orbit coupling", "program": "dft", "known_error": "In our tests HSE06 left no gap in two magnets that are measured to have one of about 1 eV or more."}, "notes": ["The calculation keeps the crystal's symmetry, so it could miss a gap that needs orbitals or charges to order, or atoms to pair.", "The remaining notes are on the crystal's structure and ground state.", "A partly filled 5f shell has several states in r²SCAN, and a calculation can end in one that is up to 0.1 eV per atom above the lowest, with another gap and another ranking of the magnetic orders. In our tests, r²SCAN's volumes for metals with moments on plutonium ran from 6% too small to 10% too large.", "The ground state's moments on plutonium are the spins alone, without the orbital moments that spin–orbit coupling brings. The real moments on plutonium, and their order, may be quite different, and in many such metals they vanish.", "DFT can miss strong correlation in the 5f bands of plutonium, so the real states at the Fermi level may be quite different.", "r²SCAN+rVV10 can give a metal moments that are too large, or that the real one lacks, and can choose the wrong order."], "caution": "The crystal's structure or ground state is in some doubt; see the notes after the results.", "structure": {"cell": {"a": 7.814, "b": 4.484, "c": 7.871, "beta": 108.97}, "sites": [["Na", "1a", 0, 0, 0], ["Na", "1e", 0.5, 0.5, 0], ["Th", "1f", 0, 0.5, 0.5], ["Pu", "1g", 0.5, 0, 0.5], ["Te", "2m", 0.2449, 0, 0.7451], ["Te", "2n", 0.2472, 0.5, 0.257]], "relaxed_in": "r²SCAN+rVV10", "starting_structure": "a calculated one from the Alexandria database"}, "values": {"band_gap_eV": 0.0}, "ground_state": {"method": "r²SCAN+rVV10", "program": "dft", "energy_above_hull_meV_per_atom": 18, "band_gap_eV": 0.0, "band_gap_with_spin_orbit_eV": 0.0, "magnetic_order": "ferromagnetic", "kind_of_order_is_decided_in_this_method": false}, "notes_on_the_results": {"notes": ["It isn't counted as a half-metal in HSE06: the minority spin has a gap of 1.81 eV, but the Fermi level lies at or beyond its upper edge.", "The remaining notes are on the crystal's structure and ground state.", "The magnetic order is undecided, since the lowest states are too close to rank with confidence."]}, "run_times": {"this_property": ["HSE06 single point with band energies, 2 runs (8 atoms, 54 k-points, bands at 10 k-points, spin-polarised): 15 min each on 16 vCPUs (Intel Xeon).", "PBEsol+U single point, 3 runs (8 atoms, 12 k-points, spin-polarised): 15 to 18 s each on 4 vCPUs (Intel Xeon), summing to 48 s.", "PBEsol+U search for the lowest filling of the orbitals (8 atoms, 12 k-points, spin-polarised, light settings): 29 s on 4 vCPUs (Intel Xeon).", "Together these used 8.2 vCPU-hours."]}}